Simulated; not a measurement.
{"formula": "CaIrZn3", "space_group": "P4/nmm", "property": "surface energy and work function", "of": {"face": "(1 1 0)", "termination": "half a plane of CaZn, with IrZn2 at 2.17 Å beneath it as cut"}, "method": {"name": "r²SCAN on a slab", "program": "dft", "known_error": "In our r²SCAN tests, work functions were 0.2 eV too low on average and up to 0.7 (37 faces of 16 crystals), and five elements' mean surface energies within 21% of measurement; compounds' are untested."}, "notes": ["The surface stress is rough: in our test on one face of a metal, it went from 0.8 to 1.9 N/m with the mesh and the thickness.", "The cut leaves half of one plane on each side, and a face that ends in a whole plane can have very different values.", "The cut breaks 27.0 Ca–Zn (3.22 to 3.35 Å), 13.5 Zn–Zn (2.67 to 3.06 Å), 9.0 Ca–Ir (3.38 Å) and 4.5 Ir–Zn (2.44 Å) bonds per nm², for the two new faces together.", "The slab is bare and stoichiometric. A learned potential (PET-OMat) chose its cut and starting positions, from which r²SCAN relaxed it. A reconstruction may have been missed, and no other thickness was tried.", "The values leave out spin–orbit coupling."], "caution": "Some of these results are doubtful; see the notes after them.", "values": {"surface_energy_J_per_m2": 0.75, "work_function_eV": 2.69, "tensile_surface_stress_averaged_over_directions_N_per_m": 1.1, "outer_atoms_move_out_from_slab_middle_A": {"Zn": -1.44, "Ca": -0.63}}, "structure": {"origin_choice": 2, "cell": {"a": 6.128, "c": 5.12}, "sites": [["Ca", "2a", 0.75, 0.25, 0], ["Ir", "2c", 0.25, 0.25, 0.2792], ["Zn", "2c", 0.25, 0.25, 0.804], ["Zn", "4e", 0, 0, 0.5]], "relaxed_in": "r²SCAN", "starting_structure": "a calculated one from the Open Quantum Materials Database", "slab": {"atoms": 30, "thickness_A": 13.0, "surface_cell": {"a": 5.12, "b": 8.67, "gamma": 90.0}}}, "ground_state": {"method": "r²SCAN", "program": "dft", "energy_above_hull_meV_per_atom": 40, "magnetic_order": "none"}, "notes_on_the_results": {"notes": ["Relaxing forms new Zn–Zn bonds of 2.55 Å in place of severed ones.", "It moves Zn atoms by up to 3.4 Å, so the values are of a face that has rearranged, and may no longer end as it was cut.", "Another cut of this face gives 1.12 J/m², as the mean of its two sides."]}, "run_times": {"this_property": ["The learned potential PET-OMat, first guess at the structure, which DFT may not use (10 atoms): 9 s on 4 vCPUs (AMD EPYC).", "The learned potential PET-OMat, screening and relaxations of candidate slabs, 3 runs (at most 112 atoms): from 49 s (1 face) to 6.7 min (12 faces) on 16 vCPUs, summing to 8.7 min.", "r²SCAN relaxation in a fixed cell, 6 runs (cell with vacuum): from 34 s (30 atoms, 36 k-points, 5 steps) to 5.1 min (30 atoms, 40 k-points, 16 steps) on 16 vCPUs (Intel Xeon), summing to 11 min.", "r²SCAN single point, 10 runs: from 15 s (10 atoms, 1,053 k-points) to 2.5 min (30 atoms, 77 k-points, cell with vacuum) on 16 vCPUs (Intel Xeon), summing to 10 min.", "Together these used 8.1 vCPU-hours.", "These runs were for 6 cuts of its faces together."]}}